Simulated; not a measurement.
{"property": "core-level binding energies and their shifts (XPS)", "surface": "bare α-Al₂O₃(0001)", "species": "SiCl2 (silicon dichloride), after a reaction on the surface. It is split into Si (bonded to the surface's O) and 2 × Cl (bonded to the surface's Al). Within the adsorbate 2 Si–Cl bonds opened. Within the slab 2 Al–O bonds formed.", "structure_from": "r²SCAN+rVV10 in our DFT code relaxed it, after a search with a learned potential. That search was for the whole adsorbate and met this product on the way, so other products may lie lower, and the barrier to it wasn't calculated. In that functional it lies at -4.17 eV from the clean slab and the free adsorbate.", "series": ["Core levels of the products of the adsorption of SiCl2 on bare oxides, changing the oxide", "Core levels of the products of the adsorption of SiCl2 on α-Al₂O₃(0001), changing how the surface is ended"], "slab": "The slab was cut from the bulk crystal, with 4 Al–O₃–Al layers, of which the lowest is held. Its back is bare and relaxed. Here its cell has 56 Al, 84 O, Si and 2 Cl in all, on 1.37 nm², which makes 0.73 of the added species per nm².", "definition": "A binding energy is the energy that takes one electron out of that atom's core shell, with the other electrons relaxed and the nuclei held, as in the main line of an X-ray photoelectron spectrum (XPS). It counts from the clean face's vacuum level, with the substrate's own lines held where they are on the clean face, as spectra are aligned in practice. A measured spectrum counts from the sample's Fermi level, and so lies several eV lower, so it's the distances between the lines here, the substrate's included, that compare with one. A shift is this line less the other, so that a positive one is a higher binding energy. Its initial-state part is the change in the depth of the shell's Kohn–Sham level without a hole, and its final-state part is the rest, which is negative where the hole is better screened. Satellites, multiplets and vibrations are left out.", "method": "Plane-wave PAW DFT in VASP 6.6.1, in r²SCAN, HSE06 and PBEsol, all on that one structure, with a cutoff of 450 eV, real-space projectors, Gaussian smearing of 0.05 eV, the Γ point, and the Coulomb kernel cut off across the vacuum. The PAW files are Al_GW, O, Si_GW and Cl_GW. Each energy is the difference of two self-consistent total energies, with and without the hole (ΔSCF). The hole is spherical and has no spin, and the rest of the core is frozen. The runs have no spin. The electron leaves the slab. Our own classical correction turns the thin slab, with a hole in every cell, into a thick solid with one hole. It treats the hole as a charge in a layered dielectric (after Komsa and Pasquarello, Phys. Rev. Lett. 110, 095505, 2013), whose permittivity is the slab's own answer to a field in r²SCAN. With a hole the bands' fillings are held, with few or no empty bands, so VASP's warnings of too few bands and of their order are expected. The energy is minimised until a step gains under 3 meV, or for at most 16 steps (twice, if those still gain over 30), in PBEsol from the ground state's orbitals, and then in each other functional from the last one's. That aims at the state which grows out of the ground state, though where the hole pulls an empty level down, electrons can drift into it. Charges are Bader's, from critic2, and count the hole's own. They're only a rough guide to a shift, since a hole makes its atom's basin swell, and the border between two atoms of one element moves easily. So a species' gain of Bader electrons overstates what the hole draws from the slab, most of all where its atom is bonded to the surface. A bond here is a distance within about 0.4 Å of the sum of two covalent radii.", "scale": "The calculation gives only differences, so each functional is made to match one measured line of each element, which no shift depends on: Si 2p3/2 at 107.1 eV in SiH4 gas (our estimate from the 107.3 eV that Ozaki et al., 2016 give for Si 2p, which we take for the doublet's centre); Cl 2p3/2 at 207.39 eV in HCl gas (as given by Beach, 1985); O 1s at 539.9 eV in H2O gas (as given by Ozaki et al., 2016); Al 2p3/2 at 72.7 eV from the Fermi level in aluminium (as given by Preobrajenski et al., 2021), with HSE06 made to match r²SCAN on AlCl3 gas instead. ", "known_errors": "Our lab check was on OH, water and small molecules on oxides, half of them on TiO₂. r²SCAN missed 14 measured shifts between two lines of one element in one sample by 0.30 eV on average, or 11% of their mean size (HSE06 by 0.31 eV and PBEsol by 0.29 eV), and by 1.1 at most, and had the right sign in 14 of the 14 of 0.2 eV or more. It missed 4 distances between lines of unlike elements by 0.34 eV on average, or 0.16% (HSE06 by 0.26 eV and PBEsol by 0.53 eV), and by 0.5 at most. That met our own marks. It had no case like this one, with such a species on this sort of substrate, so these values' errors may be larger. The scale of Al is set in a metallic crystal, and carries over to other materials less well. On such scales r²SCAN's binding energies of gases were off from measurements by -0.1 to +0.1 eV for Sn, -1.2 to -0.3 eV for Ti, -1.1 to -0.3 eV for Cr, +0.3 to +0.4 eV for Fe and +0.2 to +0.9 eV for Co (at most 0.3%), and no other element was tested. A distance between such a line and another element's has that error too, and shifts between like compounds should be surer. On the molecules by which we chose the PAW files, r²SCAN's shifts differed on average from those of all-electron PySCF, whose whole core relaxes, by 0.18 eV for Si (7%; 6 molecules; 0.11 eV in the final-state part alone), 0.09 eV for Cl (3%; 7 molecules; 0.03 eV in the final-state part alone), 0.03 eV for O (2%; 8 molecules; 0.05 eV in the final-state part alone) and 0.15 eV for Al (6%; 6 molecules; 0.09 eV in the final-state part alone). In tests on a few insulators and semiconductors, a line moved by 0.03 eV on average and 0.16 at most with the holes twice as far apart, at the same coverage (21 holes, in PBEsol); by 0.03 eV on average and 0.10 at most with a thicker slab (9 holes, in PBEsol); by 0.01 eV on average and 0.08 at most with a finer k-mesh (15 holes, in PBEsol); by 0.03 eV on average and 0.13 at most with a cutoff of 600 eV and exact projectors (9 holes, in r²SCAN). Between our thin slabs of one compound, the distance of the substrate's own lines from each other varies by up to about 0.4 eV (0.7 in SrTiO₃). No shift of a surface species from a free molecule was checked against measurements, and such a one also has the error of the face's vacuum level. The lines are for this coverage, and include the field of the species in the other cells. In three PBEsol tests outside metals, a quarter of the coverage moved a line by 0.14 to 0.37 eV, or 14 to 27% of the species' change to the vacuum level. A line also depends on its structure: bonds 0.02 Å shorter moved one molecule's Hf 4f by 0.22 eV.", "substrate": {"about": "Its own lines are of a hole on one atom near the clean slab's middle, which is only 3 Å under its outermost atoms, moved by their initial-state shifts to the mean of that element's atoms there.", "binding_energy_eV": {"Al 2p3/2": {"r²SCAN": 78.69, "HSE06": 78.57, "PBEsol": 78.47}, "O 1s": {"r²SCAN": 535.34, "HSE06": 535.24, "PBEsol": 535.46}}, "electronic_permittivity_in_the_slab's_middle_in_r²SCAN": 3.2, "change_of_the_vacuum_level_from_the_clean_face's_in_r²SCAN_eV": 1.53}, "lines": [{"line": "Si 2p3/2", "atom": "Si1", "which_is": "Si, bonded to 3 O of the surface", "atoms_like_it_with_itself": 1, "bond_lengths_ang": {"surface O": [1.81, 1.82, 1.89]}, "height_over_the_clean_face's_outermost_heavy_atom_ang": 1.1, "binding_energy_eV": {"r²SCAN": 106.33, "HSE06": 106.47, "PBEsol": 106.36}, "shifts": [{"from": "free SiCl2's Si bonded to 2 Cl", "eV": {"r²SCAN": -2.89, "HSE06": -2.96, "PBEsol": -2.87}, "initial-state_part_in_r²SCAN_eV": -1.79, "final-state_part_in_r²SCAN_eV": -1.1}], "in_r²SCAN": {"bader_charge_without_and_with_the_hole_e": [1.68, 1.92], "species'_gain_of_bader_electrons_with_the_hole": 0.63, "correction_for_the_hole's_images_already_included_eV": 2.29}}, {"line": "Cl 2p3/2", "atom": "Cl2", "which_is": "Cl, bonded to Al of the surface", "atoms_like_it_with_itself": 2, "bond_lengths_ang": {"surface Al": [2.11]}, "height_over_the_clean_face's_outermost_heavy_atom_ang": 2.6, "binding_energy_eV": {"r²SCAN": 202.94, "HSE06": 202.91, "PBEsol": 203.04}, "shifts": [{"from": "free SiCl2's Cl bonded to Si", "eV": {"r²SCAN": -3.2, "HSE06": -3.18, "PBEsol": -3.11}, "initial-state_part_in_r²SCAN_eV": -2.56, "final-state_part_in_r²SCAN_eV": -0.64}], "in_r²SCAN": {"bader_charge_without_and_with_the_hole_e": [-0.82, 0.03], "species'_gain_of_bader_electrons_with_the_hole": 0.15, "range_of_the_like_atoms'_initial-state_shifts_from_this_one_eV": [0.0, 0.09], "correction_for_the_hole's_images_already_included_eV": 2.5}}, {"line": "O 1s", "atom": "O3", "which_is": "surface O bonded to 3 Al, and to Si of the species", "atoms_like_it_with_itself": 3, "bond_lengths_ang": {"Al": [1.88, 1.9, 2.13], "species Si": [1.81]}, "height_over_the_clean_face's_outermost_heavy_atom_ang": 0.0, "binding_energy_eV": {"r²SCAN": 536.31, "HSE06": 536.22, "PBEsol": 536.39}, "shifts": [{"from": "the substrate's own line", "eV": {"r²SCAN": 0.97, "HSE06": 0.99, "PBEsol": 0.93}, "initial-state_part_in_r²SCAN_eV": 1.01, "final-state_part_in_r²SCAN_eV": -0.04}], "in_r²SCAN": {"bader_charge_without_and_with_the_hole_e": [-1.69, -1.0], "range_of_the_like_atoms'_initial-state_shifts_from_this_one_eV": [-0.08, 0.13], "correction_for_the_hole's_images_already_included_eV": 2.23}}, {"line": "Al 2p3/2", "atom": "Al4", "which_is": "surface Al bonded to 3 O, and to Cl of the species", "atoms_like_it_with_itself": 2, "bond_lengths_ang": {"O": [1.72, 1.74, 1.88], "species Cl": [2.11]}, "height_over_the_clean_face's_outermost_heavy_atom_ang": 0.5, "binding_energy_eV": {"r²SCAN": 78.36, "HSE06": 78.28, "PBEsol": 78.24}, "shifts": [{"from": "the substrate's own line", "eV": {"r²SCAN": -0.33, "HSE06": -0.29, "PBEsol": -0.23}, "initial-state_part_in_r²SCAN_eV": -0.61, "final-state_part_in_r²SCAN_eV": 0.28}], "in_r²SCAN": {"bader_charge_without_and_with_the_hole_e": [2.46, 2.88], "correction_for_the_hole's_images_already_included_eV": 2.3}}, {"line": "O 1s", "atom": "O5", "which_is": "surface O bonded to 5 Al", "atoms_like_it_with_itself": 2, "bond_lengths_ang": {"Al": [1.86, 1.96, 2.05, 2.1, 2.11]}, "height_over_the_clean_face's_outermost_heavy_atom_ang": -2.2, "binding_energy_eV": {"r²SCAN": 535.72, "HSE06": 535.61, "PBEsol": 535.83}, "shifts": [{"from": "the substrate's own line", "eV": {"r²SCAN": 0.38, "HSE06": 0.38, "PBEsol": 0.37}, "initial-state_part_in_r²SCAN_eV": 0.42, "final-state_part_in_r²SCAN_eV": -0.04}], "in_r²SCAN": {"bader_charge_without_and_with_the_hole_e": [-1.7, -0.99], "range_of_the_like_atoms'_initial-state_shifts_from_this_one_eV": [0.0, 0.19], "correction_for_the_hole's_images_already_included_eV": 2.07}}, {"line": "Al 2p3/2", "atom": "Al6", "which_is": "surface Al bonded to 5 O", "atoms_like_it_with_itself": 1, "bond_lengths_ang": {"O": [1.71, 1.73, 1.81, 2.09, 2.11]}, "height_over_the_clean_face's_outermost_heavy_atom_ang": -0.7, "binding_energy_eV": {"r²SCAN": 78.76, "HSE06": 78.67, "PBEsol": 78.56}, "shifts": [{"from": "the substrate's own line", "eV": {"r²SCAN": 0.07, "HSE06": 0.1, "PBEsol": 0.09}, "initial-state_part_in_r²SCAN_eV": -0.11, "final-state_part_in_r²SCAN_eV": 0.18}], "in_r²SCAN": {"bader_charge_without_and_with_the_hole_e": [2.48, 2.92], "correction_for_the_hole's_images_already_included_eV": 2.14}}], "agreement_of_the_functionals": {"shifts_whose_sign_they_agree_on": 5, "shifts_whose_sign_they_disagree_on": 0, "other_shifts_within_0.1_eV_of_zero_in_one_or_more": 1, "their_mean_span": "0.06 eV, or 5% of the shifts' mean size"}, "clean_face's_top_atoms'_binding_energies_in_r²SCAN_eV": ["Al bonded to 3 O, 0.0 Å deep: 79.04", "O bonded to 3 Al, 0.1 Å deep: 535.48", "Al bonded to 6 O, 1.0 Å deep: 78.19", "Al bonded to 6 O, 1.3 Å deep: 78.65"], "structure": {"about": "In Å, with z along the outward normal. The atoms with lines are numbered, and the rest of the species and the slab's nearest atoms follow.", "cell_ang": [[12.576, 0.0, 0.0], [-6.288, 10.891, 0.0], [0.0, 0.0, 20.0]], "atoms": ["Si1 0.00 0.00 0.00", "Cl2 -1.90 2.35 1.58", "O3 1.39 -0.32 -1.12", "Al4 -1.88 2.29 -0.53", "O5 -0.66 -3.96 -3.28", "Al6 -0.92 -2.53 -1.74", "Cl 2.85 0.72 1.57", "O -2.20 -3.55 -1.21", "O -2.04 3.83 -1.28", "O 0.67 -2.99 -1.26", "O -3.02 1.19 -1.26", "O -1.04 -0.79 -1.26", "Al -0.88 -2.46 -4.36", "O -0.28 1.51 -1.11", "Al 2.85 0.72 -0.54", "Al 1.85 -1.91 -2.04", "Al 0.95 -4.53 -2.32", "Al -1.81 -5.09 -2.02", "O -2.26 -1.87 -3.21", "Al -1.81 -5.06 -4.64", "Al -0.01 0.19 -2.65", "O 0.38 -1.46 -3.35", "O -0.25 -5.48 -1.22", "O -3.18 -4.58 -3.36", "O -1.50 -6.47 -3.36", "O -1.99 -3.42 -5.54", "O 2.89 -0.96 -3.34", "O 2.43 2.23 -1.27", "O 0.52 -2.91 -5.56", "Al -3.60 -3.01 -2.29", "O 1.18 1.29 -3.40"]}, "run_times": ["the ground state of a slab in VASP, in PBEsol and then r²SCAN and then HSE06, with its answer to a field (143 atoms): 2,152 s on 16 vCPUs (AMD EPYC).", "a core hole of a slab in VASP, in PBEsol and then r²SCAN and then HSE06, 6 runs (143 atoms): 803 to 1,264 s each on 16 vCPUs (AMD EPYC)."]}